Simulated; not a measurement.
{"formula": "BaSr5Bi4", "space_group": "C2/m", "property": "band gap", "method": {"name": "HSE06, without phonons or spin–orbit coupling, but for the values that name the coupling", "program": "dft", "known_error": "In our tests HSE06 closed several narrow gaps, of up to 0.3 eV, and an optical one of 0.75 eV. A zero can also be false where the real crystal has a lower symmetry."}, "notes": ["The change that spin–orbit coupling makes to the gap is from HSE06 made self-consistent with it.", "A gap that the coupling opens usually lies between inverted bands."], "caution": "The crystal's structure or ground state is in some doubt; see the notes after the results.", "values": {"band_gap_eV": 0.0, "band_gap_with_spin_orbit_eV": 0.07}, "structure": {"cell": {"a": 17.646, "b": 5.583, "c": 8.383, "beta": 90.36}, "sites": [["Ba", "2a", 0, 0, 0], ["Sr", "2c", 0, 0, 0.5], ["Sr", "4i", 0.3387, 0, 0.9857], ["Sr", "4i", 0.3403, 0, 0.5191], ["Bi", "4i", 0.1886, 0, 0.2501], ["Bi", "4i", 0.4788, 0, 0.2555]], "relaxed_in": "r²SCAN+rVV10", "starting_structure": "a calculated one from the Alexandria database"}, "ground_state": {"method": "r²SCAN+rVV10", "program": "dft", "energy_above_hull_meV_per_atom": 67, "band_gap_eV": 0.0, "band_gap_with_spin_orbit_eV": 0.0, "magnetic_order": "none"}, "notes_on_the_results": {"notes": ["The bands touch, cross or nearly do, so any gap is under 0.05 eV.", "The band edges aren't followed once the gap has closed, so how far the bands overlap or have crossed is unknown.", "The remaining notes are on the crystal's structure and ground state.", "The ground state's bands, in r²SCAN+rVV10, touch or overlap only slightly, and that functional can close a real gap."]}, "run_times": {"this_property": ["HSE06 single point with band energies (10 atoms, 50 k-points, bands at 6 k-points): 25 s on 32 vCPUs (AMD EPYC).", "HSE06+SOC single point with band energies, 5 runs (10 atoms, 50 k-points): from 2.5 min (bands at 2 k-points) to 4.6 min (bands at 15 k-points) on 32 vCPUs (AMD EPYC), summing to 18 min.", "Together these used 9.8 vCPU-hours."]}}